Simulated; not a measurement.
{"formula": "ZrCoGe", "space_group": "P4/nmm", "property": "electric field gradients and quadrupole couplings", "method": {"name": "r²SCAN", "program": "dft", "known_error": "In our tests on 74 crystals, none a known magnet or with a U, 83 quadrupole couplings lay typically 10% from the measured ones, but small ones can be far off, and in four salts with nearly degenerate d orbitals Fe's Mössbauer splittings were mostly 1.6 to 3 times too large."}, "notes": ["The gradients are for atoms at rest. Vzz is the tensor's principal value of largest size. A coupling is the size of eQVzz/h, for the isotope's tabulated quadrupole moment Q (Stone, IAEA, INDC(NDS)-0833, 2021).", "The gradients are those of the magnetic state, whose order, uneven filling of the orbitals or slight distortion can give a site a gradient or an asymmetry that the structure's symmetry forbids. Where it makes a site's atoms differ, the largest is given. An NQR line leaves out the hyperfine field of that order, which would split it.", "The remaining notes are on the crystal's structure and ground state.", "r²SCAN puts the magnetic metals Cr, Fe and Co too low in energy beside many of their compounds, so one that has been made can seem unstable, most of all where that element is among its competing phases.", "r²SCAN can give a metal moments that are too large, or that the real one lacks, and can choose the wrong order."], "caution": "Some of these results are doubtful; see the notes after them.", "values": {"sites": {"Zr": {"Vzz_1e21_V_per_m2": -1.89, "asymmetry": 0.0, "isotope": "91Zr", "quadrupole_coupling_size_MHz": 8.03, "highest_NQR_line_MHz": 2.41}, "Co": {"Vzz_1e21_V_per_m2": -2.73, "asymmetry": 0.0, "Vzz_axis": "along c", "isotope": "59Co", "quadrupole_coupling_size_MHz": 27.7, "highest_NQR_line_MHz": 5.94}, "Ge": {"Vzz_1e21_V_per_m2": 1.83, "asymmetry": 0.0, "isotope": "73Ge", "quadrupole_coupling_size_MHz": 8.67, "highest_NQR_line_MHz": 1.45}}}, "structure": {"origin_choice": 2, "cell": {"a": 3.903, "c": 6.28}, "sites": [["Zr", "2c", 0.25, 0.25, 0.3071], ["Co", "2a", 0.75, 0.25, 0], ["Ge", "2c", 0.25, 0.25, 0.7704]], "relaxed_in": "r²SCAN", "starting_structure": "a calculated one from the Alexandria database"}, "ground_state": {"method": "r²SCAN", "program": "dft", "energy_above_hull_meV_per_atom": 24, "magnetic_order": "ferromagnetic"}, "notes_on_the_results": {"notes": ["By Löwdin's projections, Co's d orbitals hold 7.92 electrons, and dxy + dx²−y² − (dxz + dyz)/2 − dz² is −0.08, with z along the axis of Vzz. These counts move charge from anions to cations, so they compare only between sites with like neighbours, and to about 0.03 electron. A positive imbalance makes Vzz more positive, but uneven p orbitals, which aren't counted, often outweigh it.", "At Zr and Ge, a coarser mesh of k-points may change the gradient by up to a quarter, or by 0.04 × 10²¹ V/m² where it is small.", "The remaining notes are on the crystal's structure and ground state.", "The crystal lies 24 meV per atom above another structure of this formula, one from the Materials Project in space group Pnma."]}, "run_times": {"this_property": ["r²SCAN single point with electric field gradients, 2 runs (6 atoms, spin-polarised): 21 s (1,792 k-points) and 49 s (4,050 k-points) on 16 vCPUs (AMD EPYC).", "r²SCAN single point (6 atoms, 1,024 k-points, spin-polarised): 73 s on 4 vCPUs (AMD EPYC).", "Together these used 24 vCPU-minutes."]}}